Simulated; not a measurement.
{"formula": "AgNiSbS3", "space_group": "P2_12_12_1", "property": "point defect", "of": {"defect": "Ni on Ag's site"}, "method": {"name": "r²SCAN supercell at one k-point, searched from several starting structures in PBEsol, corrected for its size, and set against HSE06's band edges", "program": "VASP 6.6.1, with our DFT code for the band edges and the permittivity, our DFT code for the search for higher spins, and pydefect 0.10.1 for the correction"}, "notes": ["Charges from +3 to −1 were calculated, in a supercell of 96 atoms whose images lie 12.8 Å apart. There, at one mean-value k-point, away from Γ, VASP relaxed 25 defect structures with PBEsol, and then, with r²SCAN, the best at each charge that the defect held. A relaxation stops, often at its first step in the second functional, once it is predicted to gain under 4 meV more in the first or 8 meV in the second, and that gain is counted. One that runs out of steps may have up to 50 meV left. The size correction (after Kumagai and Oba) uses a static permittivity of 15 to 21 by axis.", "Where Ni has a partly filled d or f shell, its levels are less sure, since r²SCAN misplaces such a shell.", "The remaining notes are on the crystal's structure and ground state.", "r²SCAN puts Cu's and Ag's filled d levels too high, so such a compound's gap is typically 0.6 to 1.1 eV too narrow, and can close."], "caution": "Some of these results are doubtful; see the notes after them.", "values": {"host_band_gap_eV": 1.72, "stable_charges": [1, 0, -1], "further_charges_may_be_stable": true, "transition_levels": [{"charges": "+1/0", "above_valence_band_eV": 0.87, "below_conduction_band_eV": 0.85}, {"charges": "0/-1", "above_valence_band_eV": 1.4, "below_conduction_band_eV": 0.33}], "formation_energy_with_fermi_level_at_valence_band_top_eV": {"+1": -0.54, "0": 0.33, "-1": 1.73}, "formation_energy_with_fermi_level_in_mid_gap_eV": 0.32, "growth_for_these_energies": {"favours_the_defect": "most", "chemical_potentials_from_elements_at_0_K_eV": {"Ni": -0.5, "Ag": -0.03}, "in_equilibrium_with": ["the phases into which the crystal would decompose, in its place", "solid NiS", "solid AgSbS₂ from the Materials Project", "solid Ni₃S₄ from the Materials Project", "solid NiSbS from the Materials Project"]}, "opposite_growth": {"chemical_potentials_from_elements_at_0_K_eV": {"Ni": -0.5, "Ag": 0.0}, "in_equilibrium_with": ["the phases into which the crystal would decompose, in its place", "elemental Ag", "solid NiS", "solid Ni₃S₄ from the Materials Project"], "adds_to_formation_energy_eV": 0.03}, "unpaired_electrons": {"+1": 2, "0": 1, "-1": null}, "capture_of_a_carrier": {"charge_before": 0, "captures": "hole", "zero_phonon_line_eV": 0.87, "relaxation_energy_eV": 0.07, "mean_phonon_energy_meV": null, "huang_rhys_factor": null, "classical_barrier_to_nonradiative_capture_eV": null, "emission_peak_if_radiative_eV": 0.8, "emission_width_at_300_K_eV": 0.14}}, "structure": {"cell": {"a": 5.075, "b": 7.727, "c": 13.024}, "sites": [["Ag", "4a", 0.0277, 0.1283, 0.4399], ["Ni", "4a", 0.018, 0.6125, 0.7445], ["Sb", "4a", -0.0054, 0.1524, 0.1333], ["S", "4a", 0.1638, 0.1246, 0.911], ["S", "4a", 0.1952, 0.3563, 0.7097], ["S", "4a", 0.2126, 0.6047, 0.8942]], "relaxed_in": "r²SCAN", "starting_structure": "a calculated one from the Open Quantum Materials Database"}, "ground_state": {"method": "r²SCAN", "program": "our DFT code", "energy_above_hull_meV_per_atom": 33, "magnetic_order": "none"}, "notes_on_the_results": {"notes": ["Aligned by the mean electrostatic potential, HSE06's valence-band top lies 0.62 eV below r²SCAN's, and its conduction-band bottom 0.44 eV above r²SCAN's, whose gap is 0.67 eV with the supercell's settings. These values leave out spin–orbit coupling, which narrows the ground state's gap by 0.02 eV. Unless it is said below, a deep level stays put while those edges move, so its depth changes by that edge's shift.", "At a charge of +1, with two unpaired electrons and 66% of the atoms' spin on one Ni, it has 4 S at 2.26 to 2.29 Å, where Ag had 4 S at 2.49 to 2.58 Å. At a charge of 0, with one unpaired electron and 65% of the atoms' spin on one Ni, it has 4 S at 2.22 to 2.30 Å, where Ag had 4 S at 2.49 to 2.58 Å. At a charge of −1, it has 4 S at 2.20 to 2.24 Å, where Ag had 4 S at 2.49 to 2.58 Å.", "These energies put the crystal 33 meV per atom above its competing phases of other formulas, so it is taken as level with them, which narrows the chemical potentials' range or fixes them.", "Where a closed shell's last filled and first empty orbitals lay close in energy and were at least partly localised, our DFT code relaxed it in r²SCAN both without spin and as a triplet. For the charge of −1, where they lay 0.30 eV apart, the triplet puts an electron into the conduction band, and so isn't counted as a state of the defect; its total energy is 0.11 eV lower than the closed shell's. With the true, wider gap the defect might hold such a triplet, so the spin at −1 is unsure in r²SCAN. No state with opposed spins and no net moment was sought.", "At a charge of 0 the defect can capture a hole from the valence-band top, which frees 0.87 eV. The atoms then move, by 1.7 amu^½ Å in mass-weighted distance, and give 0.07 eV to phonons, so the emission peaks at 0.80 eV. Of that relaxation, 0.03 eV is the correction for the cell's size, mostly for the ions' polarisation beyond it. The motion and its forces are only those within the cell. They relax too little within the cell for the phonons' energy to be told from noise, but by a classical estimate the band is 0.14 eV wide at half its height at 300 K. As it came, that energy is 26 meV, for a Huang–Rhys factor of 2.7, which is only for information. The two states' parabolas cross 2.3 eV up, which is the classical barrier to capture without light. Any error in HSE06's gap passes into these energies. This isn't the light of a transition within Ni's own d or f shells, which wasn't calculated. With so little relaxation the barrier can't be told from noise either. In our tests in GaN, this method's emission peaks were 0.15 to 0.9 eV too low.", "This method gives each carrier all of its band edge's move from r²SCAN to HSE06, or none of it, though a carrier may really take a part. Carriers in a wide orbital are given all of it, which raises the calculated state by 2.5 eV at a charge of +3, and may be too much. So the energy at a charge of +3 turns on that, and isn't settled.", "These numbers aren't settled, and are only for information. With the Fermi level at the valence-band top, the formation energy came out at 1.61 eV at a charge of +3.", "With the Fermi level less than 0.54 eV above the valence-band top its energy is below zero, so it would form until it had pushed the Fermi level back.", "The level (0/−1) lies inside r²SCAN's own conduction band, and would leave the gap if it moved with that edge to HSE06's. Only the nearest neighbours are listed, so longer bonds may be left out."], "on_the_method": {"known_error": "This sort of defect wasn't checked systematically, but donors' levels deeper than 0.1 eV were 0.4 eV from measured ones on average, and anion vacancies' 0.6 eV; formation energies were 0.5 eV off for Schottky and Frenkel pairs, nearly all in halides, and a like calculation of neutral oxygen vacancies was 0.8 eV off."}}, "run_times": {"this_property": ["Our DFT code, r²SCAN single point (24 atoms, 24 k-points): 36 s on 4 vCPUs (Intel Xeon).", "Our DFT code, HSE06 single point with band energies (24 atoms, 30 k-points, bands at 7 k-points): 3.8 min on 32 vCPUs (AMD EPYC).", "Our DFT code, r²SCAN single point with band energies (24 atoms, 48 k-points, bands at 4 k-points): 69 s on 4 vCPUs (Intel Xeon).", "Our DFT code, r²SCAN DFPT Γ-point phonons, permittivity and Born charges with their ground state (24 atoms, 80 k-points, further k-points of its own for the field's response): 9.6 min on 16 vCPUs (Intel Xeon).", "pydefect, finite-size charge corrections, 27 runs: 2 to 4 s each on 4 vCPUs, summing to 56 s.", "Our DFT code, r²SCAN relaxation of a supercell's atoms, to compare its spins (96 atoms, 1 k-point, 3 steps): 6.2 min on 4 vCPUs (Intel Xeon).", "Our DFT code, r²SCAN relaxation of a supercell's atoms, to compare its spins (96 atoms, 1 k-point, spin-polarised, 5 steps): 4.5 min on 16 vCPUs (Intel Xeon).", "Its runs, timed or not, include those on the perfect crystal, and any on an element, but not those behind its hull of competing phases."]}}